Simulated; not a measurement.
{"formula": "Nd2Zn17", "space_group": "R-3m", "property": "electric field gradients and quadrupole couplings", "method": {"name": "r²SCAN", "program": "our DFT code", "known_error": "In our tests on 74 crystals, 83 quadrupole couplings of various elements lay typically 10% from the measured ones, and within 25% four times in five, though small ones can be far off."}, "notes": ["The gradients are for atoms at rest. Vzz is the tensor's principal value of largest size. A coupling is the size of eQVzz/h, for the isotope's tabulated quadrupole moment Q (Stone, IAEA, INDC(NDS)-0833, 2021). A site's number counts its element's sites in the structure's order.", "In our tests on five metals of lanthanides with 4f in the core, each relaxed in both codes, our DFT code's and VASP's gradients at atoms other than the lanthanide and Pt differed by up to a quarter, and small ones and their asymmetries by more.", "Any hyperfine field from the 4f moments of Nd is left out.", "The remaining notes are on the crystal's structure and ground state.", "Nd is calculated as trivalent, with its 4f electrons held in the core, so their moment and levels are left out. Its PAW file is pslibrary's, regenerated with an added f projector that was set by agreement with VASP."], "caution": "Some of these results are doubtful; see the notes after them.", "structure": {"cell": {"a": 8.937, "c": 13.08}, "sites": [["Nd", "6c", 0, 0, 0.3357], ["Zn", "6c", 0, 0, 0.0983], ["Zn", "9d", 0.5, 0, 0.5], ["Zn", "18f", 0.2918, 0, 0], ["Zn", "18h", 0.1633, 0.8367, 0.488]], "relaxed_in": "r²SCAN", "starting_structure": "a measured one from the Crystallography Open Database"}, "values": {"sites": {"Nd": {"Vzz_1e21_V_per_m2": null}, "Zn1": {"Vzz_1e21_V_per_m2": -2.92, "asymmetry": 0.0, "Vzz_axis": "along c (towards a neighbouring Zn)", "isotope": "67Zn", "quadrupole_coupling_size_MHz": 8.61, "highest_NQR_line_MHz": 2.58}, "Zn2": {"Vzz_1e21_V_per_m2": -1.51, "asymmetry": 0.25, "Vzz_axis": "at 40° to its shortest bond (to Zn)", "isotope": "67Zn", "quadrupole_coupling_size_MHz": 4.44, "highest_NQR_line_MHz": 1.32}, "Zn3": {"Vzz_1e21_V_per_m2": -3.5, "asymmetry": 0.61, "Vzz_axis": "at 51° to its shortest bond (to Zn)", "isotope": "67Zn", "quadrupole_coupling_size_MHz": 10.3, "highest_NQR_line_MHz": 2.91}, "Zn4": {"Vzz_1e21_V_per_m2": 1.24, "asymmetry": 0.2, "Vzz_axis": "at 84° to its shortest bond (to Zn)", "isotope": "67Zn", "quadrupole_coupling_size_MHz": 3.67, "highest_NQR_line_MHz": 1.09}}}, "ground_state": {"method": "r²SCAN", "program": "our DFT code", "energy_above_hull_meV_per_atom": 0, "magnetic_order_without_4f_moments": "none"}, "notes_on_the_results": {"notes": ["In 10²¹ V/m², Vzz comes out as −1.41 (asymmetry 0.00) at Nd. That isn't given as a value, since the 4f electrons are frozen as a round shell, which leaves out their own gradient.", "At Zn2, a coarser mesh of k-points changes the gradient by 6%."]}, "run_times": {"this_property": ["Our DFT code, r²SCAN single point with electric field gradients, 2 runs (19 atoms): 19 s (400 k-points) and 28 s (686 k-points) on 16 vCPUs (AMD EPYC)."]}}